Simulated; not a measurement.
{"material": "amorphous Y₂O₃ on InGaAs₂", "family": "amorphous insulators on silicon, germanium and other cubic channels", "design": {"channel": "InGaAs2", "host": "Y", "guest": null, "share": 0.5, "nitrogen": 0}, "what": "one periodic stack of amorphous Y₂O₃ and InGaAs₂(001), with two interfaces", "formula": "Ga24In24Y54As40O93", "method": "A stack is periodic, with two abrupt interfaces on InGaAs₂(001), and has no native oxide, interlayer, hydrogen or fixed charge. Both of the channel's faces end in Ga and In. The insulator has just enough extra anions to take the electrons of the faces' cut bonds. The channel is an unstrained, ordered cell of eight atoms, and not a random alloy. The insulator was melted and quenched between the faces by the learned potential PET-MAD, with every mass set to 25 u, under restraints that keep the channel whole, its back bonds free of anions, the anions apart and the film unpolarised. Then r²SCAN relaxed it for up to about eight steps at one k-point, with the channel's inner planes held, and lined up the two sides by the potentials at their atoms. The insulator's edges are medians over 6 cells of the glass alone, which PET-MAD quenched and r²SCAN relaxed. They are from PBE0 with 1/ε∞ of exact exchange, in one snapshot of PET-MAD's zero-point and 300 K vibrations. The channel's edges are HSE06's at r²SCAN's lattice, with the valence edge raised as spin–orbit coupling raises r²SCAN's. The code is our DFT code, but for the channel's lattice and spin–orbit shift and the glass's ε∞, which are VASP's.", "check_against_measurements": {"summary": "This method failed its check, against internal photoemission from one group on 12 channels and photoemission from seven groups on silicon. Between channels, a change in the insulator's conduction edge over the channel's valence edge was 0.68 eV off (root mean square), where 0.5 was allowed and predicting no change gives 0.70. A change of insulator was 0.69 eV off for electrons, against 0.64, and 0.87 for holes, against 0.92. Without silica, both were about twice as far off as predicting no change. Against internal photoemission, the conduction edges of insulators other than silica lay 0.5 eV too low on silicon, on average, and 0.5 eV too high on germanium. Barriers for holes were 0.7 eV too high on average, and Al₂O₃'s and HfO₂'s on silicon 0.9 to 2.3 eV too high. Nine of the alloy channels weren't compared, SiGe among them. The channel's gap, which the barrier for electrons subtracts, is unchecked, as are the density, the permittivity and the bonds.", "properties": {}}, "caveats": ["The potential feels no long-range field, and it sets where the ions near the interface end up, and so the interface's dipole. Melting eight pairs again in r²SCAN moved their mean barriers by up to 0.7 eV, and the standard errors leave that out.", "A stack has a gap if r²SCAN gives it over 0.3 eV at its one k-point. The others are averaged in, and the mean is unsound if they are the majority.", "By our own rule, a cell is partly crystallised if its cations' strongest Bragg peak is over half a perfect crystal's. Glassy ones have 0.15 to 0.4 of it, and some lie between.", "The hybrid's gaps of these glasses can miss those of real films by about 2 eV either way. Silica's is 9.9 eV against a measured 8.9 (Afanas'ev and Stesmans, 2000)."], "this_stack": {"electron_barrier_ev": 2.734, "hole_barrier_ev": 2.209, "r2scan_gap_at_one_k_point_ev": 1.554}, "mean_of_all_stacks": {"electron_barrier_ev": 2.441, "hole_barrier_ev": 2.502, "percent_with_a_gap": 100.0}, "partly_crystallised": false, "strongest_bragg_peak_of_the_cations": 0.375, "mean_atom_of_the_channel_faces": {"bonds_to_insulator_anions": 2.188, "bonds_to_insulator_cations": 0.062, "bonds_along_the_face": 0.0, "share_with_under_four_bonds": 0.0}, "largest_force_left_ev_angstrom": 0.178, "quench_ps": 13.8, "structure_from_learned_potential": {"lattice_angstrom": [[11.782, 0.0, 0.0], [0.0, 11.782, 0.0], [0.0, 0.0, 32.68]], "sites_fractional": [["Ga", 0.0101, 0.9894, 0.4484], ["In", 0.2735, 0.2916, 0.4524], ["Ga", 0.9744, 0.4743, 0.4605], ["In", 0.2833, 0.781, 0.4462], ["Ga", 0.5163, 0.0027, 0.4415], ["In", 0.7537, 0.241, 0.4642], ["Ga", 0.501, 0.4951, 0.4501], ["In", 0.78, 0.7947, 0.453], ["As", 0.1071, 0.378, 0.4099], ["As", 0.3831, 0.1359, 0.407], ["As", 0.1252, 0.8744, 0.402], ["As", 0.3895, 0.625, 0.4054], ["As", 0.623, 0.3655, 0.4094], ["As", 0.8887, 0.129, 0.4102], ["As", 0.6256, 0.8711, 0.4009], ["As", 0.8864, 0.6276, 0.4129], ["Ga", 0.9996, 0.2468, 0.3619], ["In", 0.2553, 0.0081, 0.3591], ["Ga", 0.9986, 0.7448, 0.3613], ["In", 0.2465, 0.501, 0.3615], ["Ga", 0.5059, 0.2551, 0.3609], ["In", 0.7584, 0.0092, 0.3605], ["Ga", 0.5027, 0.7488, 0.3589], ["In", 0.7496, 0.5015, 0.3639], ["As", 0.1151, 0.125, 0.3154], ["As", 0.385, 0.375, 0.3154], ["As", 0.1151, 0.625, 0.3154], ["As", 0.385, 0.875, 0.3154], ["As", 0.6151, 0.125, 0.3154], ["As", 0.885, 0.375, 0.3154], ["As", 0.6151, 0.625, 0.3154], ["As", 0.885, 0.875, 0.3154], ["Ga", 0.0, 0.0, 0.2704], ["In", 0.25, 0.25, 0.2704], ["Ga", 0.0, 0.5, 0.2704], ["In", 0.25, 0.75, 0.2704], ["Ga", 0.5, 0.0, 0.2704], ["In", 0.75, 0.25, 0.2704], ["Ga", 0.5, 0.5, 0.2704], ["In", 0.75, 0.75, 0.2704], ["As", 0.1151, 0.375, 0.2253], ["As", 0.385, 0.125, 0.2253], ["As", 0.1151, 0.875, 0.2253], ["As", 0.385, 0.625, 0.2253], ["As", 0.6151, 0.375, 0.2253], ["As", 0.885, 0.125, 0.2253], ["As", 0.6151, 0.875, 0.2253], ["As", 0.885, 0.625, 0.2253], ["Ga", 0.0, 0.25, 0.1803], ["In", 0.25, 0.0, 0.1803], ["Ga", 0.0, 0.75, 0.1803], ["In", 0.25, 0.5, 0.1803], ["Ga", 0.5, 0.25, 0.1803], ["In", 0.75, 0.0, 0.1803], ["Ga", 0.5, 0.75, 0.1803], ["In", 0.75, 0.5, 0.1803], ["As", 0.1151, 0.125, 0.1352], ["As", 0.385, 0.375, 0.1352], ["As", 0.1151, 0.625, 0.1352], ["As", 0.385, 0.875, 0.1352], ["As", 0.6151, 0.125, 0.1352], ["As", 0.885, 0.375, 0.1352], ["As", 0.6151, 0.625, 0.1352], ["As", 0.885, 0.875, 0.1352], ["Ga", 0.0002, 0.0001, 0.0915], ["In", 0.246, 0.2549, 0.0888], ["Ga", 0.999, 0.5025, 0.088], ["In", 0.256, 0.7457, 0.0884], ["Ga", 0.4963, 0.0055, 0.0917], ["In", 0.7481, 0.2555, 0.0894], ["Ga", 0.4996, 0.5011, 0.0884], ["In", 0.7558, 0.7416, 0.0882], ["As", 0.119, 0.3863, 0.0404], ["As", 0.3924, 0.1381, 0.045], ["As", 0.1055, 0.8715, 0.046], ["As", 0.4102, 0.6399, 0.0423], ["As", 0.6222, 0.3813, 0.0397], ["As", 0.9031, 0.1418, 0.0461], ["As", 0.6233, 0.8873, 0.0491], ["As", 0.8862, 0.6211, 0.037], ["Ga", 0.9875, 0.2847, 0.9939], ["In", 0.2615, 0.991, 0.0119], ["Ga", 0.0191, 0.7347, 0.9928], ["In", 0.2517, 0.5353, 0.0035], ["Ga", 0.5297, 0.2367, 0.9953], ["In", 0.7388, 0.0392, 0.0103], ["Ga", 0.506, 0.8291, 0.9931], ["In", 0.7742, 0.4782, 0.9877], ["O", 0.2069, 0.0597, 0.6844], ["Y", 0.0438, 0.0735, 0.8285], ["Y", 0.9262, 0.8385, 0.8824], ["O", 0.0413, 0.1995, 0.9511], ["Y", 0.0206, 0.7302, 0.5139], ["Y", 0.202, 0.3489, 0.8286], ["Y", 0.4974, 0.5249, 0.6937], ["O", 0.8708, 0.6385, 0.5347], ["O", 0.6101, 0.1158, 0.9763], ["O", 0.6261, 0.1722, 0.5719], ["O", 0.8117, 0.0023, 0.9547], ["O", 0.8234, 0.9638, 0.7836], ["Y", 0.3747, 0.4858, 0.6034], ["O", 0.8129, 0.7401, 0.755], ["O", 0.8025, 0.9798, 0.5742], ["O", 0.3878, 0.8484, 0.6212], ["Y", 0.2524, 0.5458, 0.517], ["Y", 0.2924, 0.027, 0.5024], ["Y", 0.2039, 0.6273, 0.911], ["O", 0.3734, 0.646, 0.5555], ["O", 0.0663, 0.7127, 0.8773], ["Y", 0.7179, 0.5751, 0.7532], ["Y", 0.5503, 0.0214, 0.7165], ["Y", 0.2046, 0.8147, 0.8347], ["O", 0.5902, 0.6832, 0.797], ["O", 0.0263, 0.8909, 0.8276], ["Y", 0.127, 0.1583, 0.7342], ["Y", 0.0101, 0.5783, 0.8361], ["Y", 0.5156, 0.2418, 0.882], ["Y", 0.464, 0.5416, 0.8122], ["O", 0.8926, 0.4195, 0.8625], ["O", 0.7028, 0.8494, 0.6314], ["O", 0.6386, 0.6663, 0.568], ["O", 0.4477, 0.1845, 0.7221], ["O", 0.2736, 0.2174, 0.5102], ["O", 0.8596, 0.404, 0.4879], ["Y", 0.7398, 0.5226, 0.8663], ["O", 0.7415, 0.9274, 0.864], ["O", 0.0641, 0.0997, 0.5987], ["O", 0.1616, 0.5034, 0.8634], ["O", 0.3188, 0.9193, 0.7953], ["O", 0.3252, 0.2497, 0.8692], ["Y", 0.9781, 0.8386, 0.7636], ["Y", 0.2253, 0.5864, 0.763], ["O", 0.5377, 0.4601, 0.87], ["O", 0.4505, 0.8734, 0.7087], ["O", 0.3361, 0.1909, 0.6056], ["O", 0.4557, 0.0805, 0.5294], ["O", 0.826, 0.1368, 0.514], ["Y", 0.5498, 0.7556, 0.6182], ["O", 0.5074, 0.3845, 0.5795], ["O", 0.265, 0.9617, 0.5607], ["O", 0.4053, 0.3837, 0.6596], ["Y", 0.974, 0.2406, 0.6384], ["Y", 0.7916, 0.2713, 0.5593], ["Y", 0.3562, 0.0826, 0.8229], ["O", 0.21, 0.0214, 0.9519], ["Y", 0.8033, 0.7835, 0.5765], ["Y", 0.2435, 0.7847, 0.5779], ["O", 0.6217, 0.0923, 0.4679], ["O", 0.7955, 0.4515, 0.5818], ["O", 0.8323, 0.6816, 0.8501], ["Y", 0.0439, 0.6711, 0.6498], ["O", 0.8612, 0.6777, 0.6336], ["Y", 0.7388, 0.043, 0.6343], ["Y", 0.1951, 0.1639, 0.9079], ["Y", 0.6547, 0.0059, 0.917], ["O", 0.1695, 0.8055, 0.6409], ["Y", 0.7864, 0.5028, 0.6524], ["O", 0.9943, 0.846, 0.564], ["O", 0.076, 0.2396, 0.8659], ["O", 0.5481, 0.4732, 0.7554], ["O", 0.108, 0.6367, 0.5806], ["Y", 0.9974, 0.0094, 0.958], ["O", 0.9225, 0.0756, 0.6668], ["O", 0.1352, 0.5886, 0.7009], ["O", 0.1415, 0.2896, 0.6806], ["O", 0.4728, 0.055, 0.8882], ["O", 0.5265, 0.1956, 0.8161], ["O", 0.7153, 0.1934, 0.7596], ["O", 0.2271, 0.0165, 0.8661], ["Y", 0.4272, 0.018, 0.5938], ["O", 0.3315, 0.5259, 0.9464], ["O", 0.3803, 0.4232, 0.4801], ["O", 0.3, 0.774, 0.8915], ["O", 0.4911, 0.3106, 0.9474], ["O", 0.4226, 0.6302, 0.6441], ["O", 0.9759, 0.824, 0.9502], ["O", 0.9598, 0.2545, 0.7338], ["Y", 0.0749, 0.9695, 0.6531], ["O", 0.3353, 0.6796, 0.8099], ["Y", 0.5762, 0.279, 0.6307], ["O", 0.6593, 0.3355, 0.5114], ["O", 0.7265, 0.9784, 0.6992], ["O", 0.9819, 0.0321, 0.8941], ["Y", 0.4463, 0.8019, 0.7724], ["O", 0.5524, 0.0905, 0.6487], ["O", 0.6365, 0.4067, 0.6713], ["O", 0.6604, 0.6396, 0.6877], ["O", 0.0692, 0.5344, 0.501], ["O", 0.9756, 0.8269, 0.6912], ["O", 0.2111, 0.7389, 0.5036], ["O", 0.6961, 0.8324, 0.5066], ["Y", 0.4949, 0.2637, 0.5299], ["Y", 0.9024, 0.2474, 0.8935], ["Y", 0.787, 0.7902, 0.6871], ["Y", 0.6578, 0.019, 0.5293], ["O", 0.1294, 0.6386, 0.9743], ["Y", 0.1852, 0.2387, 0.5684], ["O", 0.7868, 0.2351, 0.6272], ["O", 0.027, 0.0218, 0.7548], ["O", 0.8544, 0.4885, 0.7181], ["O", 0.0554, 0.4416, 0.7832], ["O", 0.7391, 0.4528, 0.8026], ["Y", 0.3265, 0.7687, 0.6781], ["O", 0.9762, 0.4577, 0.6425], ["O", 0.8744, 0.3498, 0.9631], ["O", 0.6906, 0.528, 0.9349], ["Y", 0.7176, 0.5238, 0.5266], ["O", 0.5469, 0.8885, 0.5654], ["O", 0.6994, 0.1773, 0.8838], ["O", 0.4119, 0.8949, 0.4714], ["O", 0.929, 0.8753, 0.4771], ["Y", 0.8543, 0.086, 0.7327], ["Y", 0.0311, 0.4332, 0.7099], ["O", 0.5774, 0.5899, 0.4853], ["O", 0.5792, 0.9432, 0.7837], ["Y", 0.5063, 0.4881, 0.9349], ["Y", 0.717, 0.8221, 0.8081], ["Y", 0.5576, 0.2877, 0.7603], ["O", 0.0939, 0.6998, 0.7887], ["O", 0.2309, 0.4217, 0.5662], ["Y", 0.3604, 0.9231, 0.9192], ["O", 0.881, 0.1828, 0.8256], ["O", 0.0972, 0.0382, 0.4922], ["O", 0.9962, 0.3019, 0.5725], ["Y", 0.9855, 0.4899, 0.5705], ["O", 0.3577, 0.8625, 0.9858], ["O", 0.3751, 0.6535, 0.7288], ["O", 0.3224, 0.4398, 0.7888], ["Y", 0.5299, 0.7485, 0.5197], ["Y", 0.7096, 0.0913, 0.8204], ["Y", 0.8812, 0.3405, 0.7901], ["O", 0.2024, 0.1731, 0.7943], ["Y", 0.3174, 0.2195, 0.671], ["Y", 0.9687, 0.022, 0.5448], ["O", 0.5469, 0.8606, 0.9408]]}, "structure_after_r2scan": {"lattice_angstrom": [[11.782, 0.0, 0.0], [0.0, 11.782, 0.0], [0.0, 0.0, 32.68]], "sites_fractional": [["Ga", 0.0096, 0.9878, 0.4515], ["In", 0.2734, 0.2781, 0.4503], ["Ga", 0.9709, 0.4711, 0.4572], ["In", 0.2816, 0.7698, 0.4458], ["Ga", 0.5146, 0.9956, 0.4418], ["In", 0.7503, 0.2345, 0.4641], ["Ga", 0.4953, 0.4887, 0.4476], ["In", 0.7885, 0.772, 0.4615], ["As", 0.1074, 0.371, 0.4094], ["As", 0.3857, 0.1296, 0.405], ["As", 0.1237, 0.8723, 0.404], ["As", 0.3907, 0.6226, 0.4029], ["As", 0.6205, 0.3596, 0.4087], ["As", 0.8884, 0.1245, 0.4111], ["As", 0.6326, 0.862, 0.4048], ["As", 0.8887, 0.6259, 0.4107], ["Ga", 0.9972, 0.2434, 0.3621], ["In", 0.2518, 0.0041, 0.3596], ["Ga", 0.9992, 0.7462, 0.3613], ["In", 0.2439, 0.4974, 0.3618], ["Ga", 0.5044, 0.2531, 0.36], ["In", 0.7549, 0.0041, 0.3621], ["Ga", 0.5066, 0.7529, 0.3596], ["In", 0.7475, 0.4992, 0.3642], ["As", 0.1151, 0.125, 0.3154], ["As", 0.385, 0.375, 0.3154], ["As", 0.1151, 0.625, 0.3154], ["As", 0.385, 0.875, 0.3154], ["As", 0.6151, 0.125, 0.3154], ["As", 0.885, 0.375, 0.3154], ["As", 0.6151, 0.625, 0.3154], ["As", 0.885, 0.875, 0.3154], ["Ga", 0.0, 0.0, 0.2704], ["In", 0.25, 0.25, 0.2704], ["Ga", 0.0, 0.5, 0.2704], ["In", 0.25, 0.75, 0.2704], ["Ga", 0.5, 0.0, 0.2704], ["In", 0.75, 0.25, 0.2704], ["Ga", 0.5, 0.5, 0.2704], ["In", 0.75, 0.75, 0.2704], ["As", 0.1151, 0.375, 0.2253], ["As", 0.385, 0.125, 0.2253], ["As", 0.1151, 0.875, 0.2253], ["As", 0.385, 0.625, 0.2253], ["As", 0.6151, 0.375, 0.2253], ["As", 0.885, 0.125, 0.2253], ["As", 0.6151, 0.875, 0.2253], ["As", 0.885, 0.625, 0.2253], ["Ga", 0.0, 0.25, 0.1803], ["In", 0.25, 0.0, 0.1803], ["Ga", 0.0, 0.75, 0.1803], ["In", 0.25, 0.5, 0.1803], ["Ga", 0.5, 0.25, 0.1803], ["In", 0.75, 0.0, 0.1803], ["Ga", 0.5, 0.75, 0.1803], ["In", 0.75, 0.5, 0.1803], ["As", 0.1151, 0.125, 0.1352], ["As", 0.385, 0.375, 0.1352], ["As", 0.1151, 0.625, 0.1352], ["As", 0.385, 0.875, 0.1352], ["As", 0.6151, 0.125, 0.1352], ["As", 0.885, 0.375, 0.1352], ["As", 0.6151, 0.625, 0.1352], ["As", 0.885, 0.875, 0.1352], ["Ga", 0.9978, 0.0004, 0.0917], ["In", 0.2446, 0.2551, 0.0887], ["Ga", 0.9975, 0.4997, 0.0871], ["In", 0.2528, 0.7481, 0.0887], ["Ga", 0.4959, 0.0042, 0.0913], ["In", 0.7458, 0.2566, 0.0896], ["Ga", 0.5003, 0.5, 0.0884], ["In", 0.7542, 0.7429, 0.0883], ["As", 0.1114, 0.3769, 0.0393], ["As", 0.385, 0.132, 0.0449], ["As", 0.0946, 0.8645, 0.0468], ["As", 0.4037, 0.637, 0.0429], ["As", 0.6125, 0.3737, 0.0397], ["As", 0.8943, 0.1355, 0.0467], ["As", 0.6151, 0.8801, 0.0488], ["As", 0.8771, 0.613, 0.0376], ["Ga", 0.9734, 0.2707, 0.9934], ["In", 0.2491, 0.9864, 0.0129], ["Ga", 0.0109, 0.7223, 0.9939], ["In", 0.2456, 0.5279, 0.0044], ["Ga", 0.5189, 0.2255, 0.995], ["In", 0.7291, 0.0324, 0.0102], ["Ga", 0.4889, 0.8089, 0.9958], ["In", 0.7622, 0.4686, 0.9877], ["O", 0.1862, 0.0355, 0.6841], ["Y", 0.014, 0.0493, 0.8263], ["Y", 0.9104, 0.8176, 0.8836], ["O", 0.0192, 0.1836, 0.9497], ["Y", 0.0185, 0.7158, 0.5174], ["Y", 0.1865, 0.3266, 0.8287], ["Y", 0.4862, 0.5027, 0.6912], ["O", 0.8418, 0.6596, 0.5168], ["O", 0.5987, 0.1046, 0.9763], ["O", 0.6163, 0.1618, 0.5713], ["O", 0.7992, 0.9927, 0.9542], ["O", 0.8047, 0.9391, 0.784], ["Y", 0.3513, 0.4609, 0.6027], ["O", 0.7985, 0.7166, 0.7542], ["O", 0.7885, 0.9674, 0.575], ["O", 0.3793, 0.8253, 0.6229], ["Y", 0.246, 0.5279, 0.5138], ["Y", 0.2892, 0.0086, 0.5025], ["Y", 0.1901, 0.6059, 0.9111], ["O", 0.3606, 0.6186, 0.5557], ["O", 0.0514, 0.6922, 0.8783], ["Y", 0.7087, 0.5499, 0.7498], ["Y", 0.54, 0.0026, 0.7184], ["Y", 0.189, 0.7948, 0.8357], ["O", 0.5782, 0.6561, 0.7956], ["O", 0.0062, 0.8663, 0.8279], ["Y", 0.1062, 0.1325, 0.7341], ["Y", 0.9962, 0.5636, 0.8361], ["Y", 0.4935, 0.2129, 0.8844], ["Y", 0.4525, 0.5188, 0.8096], ["O", 0.872, 0.3902, 0.8665], ["O", 0.6892, 0.8326, 0.6306], ["O", 0.6328, 0.6487, 0.5665], ["O", 0.4142, 0.1529, 0.7243], ["O", 0.2806, 0.2035, 0.5081], ["O", 0.8498, 0.3993, 0.4799], ["Y", 0.7266, 0.5022, 0.8657], ["O", 0.7243, 0.9028, 0.865], ["O", 0.053, 0.0738, 0.5991], ["O", 0.1458, 0.4821, 0.8631], ["O", 0.3011, 0.8942, 0.7948], ["O", 0.3008, 0.2219, 0.87], ["Y", 0.9612, 0.8148, 0.7631], ["Y", 0.2108, 0.5613, 0.7636], ["O", 0.5292, 0.4442, 0.8675], ["O", 0.438, 0.8518, 0.7108], ["O", 0.3127, 0.1624, 0.6066], ["O", 0.4459, 0.061, 0.5325], ["O", 0.8153, 0.1236, 0.5138], ["Y", 0.5409, 0.7292, 0.6188], ["O", 0.4731, 0.3559, 0.5754], ["O", 0.2587, 0.9354, 0.5598], ["O", 0.3909, 0.3564, 0.659], ["Y", 0.9674, 0.2141, 0.6375], ["Y", 0.7842, 0.2573, 0.5597], ["Y", 0.3321, 0.0583, 0.8225], ["O", 0.1927, 0.0078, 0.9529], ["Y", 0.789, 0.7729, 0.5752], ["Y", 0.241, 0.7605, 0.5797], ["O", 0.5989, 0.1004, 0.472], ["O", 0.8096, 0.4434, 0.5745], ["O", 0.8204, 0.6616, 0.8508], ["Y", 0.0294, 0.6511, 0.6507], ["O", 0.8488, 0.6615, 0.631], ["Y", 0.7259, 0.027, 0.6354], ["Y", 0.1636, 0.1356, 0.9046], ["Y", 0.6376, 0.9813, 0.9184], ["O", 0.1597, 0.781, 0.6418], ["Y", 0.7795, 0.4863, 0.6445], ["O", 0.978, 0.8299, 0.5672], ["O", 0.0462, 0.2203, 0.8609], ["O", 0.5426, 0.4424, 0.7526], ["O", 0.0972, 0.6232, 0.5788], ["Y", 0.9839, 0.9914, 0.9593], ["O", 0.9121, 0.0566, 0.6693], ["O", 0.1186, 0.5646, 0.7021], ["O", 0.1215, 0.2654, 0.6819], ["O", 0.4574, 0.0303, 0.891], ["O", 0.5001, 0.1689, 0.8183], ["O", 0.6613, 0.1421, 0.7541], ["O", 0.2107, 0.9866, 0.8663], ["Y", 0.415, 0.995, 0.5953], ["O", 0.3239, 0.5155, 0.9472], ["O", 0.3737, 0.4151, 0.4767], ["O", 0.2838, 0.7534, 0.8924], ["O", 0.4805, 0.2983, 0.9469], ["O", 0.4028, 0.6057, 0.6433], ["O", 0.9615, 0.8077, 0.9511], ["O", 0.9403, 0.2357, 0.739], ["Y", 0.0592, 0.944, 0.6512], ["O", 0.3217, 0.6535, 0.8104], ["Y", 0.5516, 0.2607, 0.6268], ["O", 0.6574, 0.3266, 0.5118], ["O", 0.7144, 0.9543, 0.6988], ["O", 0.9722, 0.0152, 0.8946], ["Y", 0.4322, 0.7791, 0.7733], ["O", 0.5389, 0.0743, 0.6495], ["O", 0.62, 0.4028, 0.6577], ["O", 0.6397, 0.6261, 0.6847], ["O", 0.0579, 0.5216, 0.5015], ["O", 0.9618, 0.8022, 0.6908], ["O", 0.2084, 0.7187, 0.5018], ["O", 0.6786, 0.8317, 0.5055], ["Y", 0.4904, 0.2425, 0.524], ["Y", 0.8757, 0.2175, 0.8959], ["Y", 0.7714, 0.7686, 0.6857], ["Y", 0.645, 0.0071, 0.5302], ["O", 0.1215, 0.6278, 0.975], ["Y", 0.1748, 0.2073, 0.5643], ["O", 0.7818, 0.2183, 0.6264], ["O", 0.0052, 0.9989, 0.7559], ["O", 0.8414, 0.4807, 0.7093], ["O", 0.0472, 0.4244, 0.784], ["O", 0.7518, 0.4428, 0.8008], ["Y", 0.3159, 0.7468, 0.6796], ["O", 0.974, 0.4361, 0.64], ["O", 0.8575, 0.3359, 0.9646], ["O", 0.6784, 0.5134, 0.9343], ["Y", 0.7196, 0.5111, 0.5202], ["O", 0.5347, 0.8676, 0.5665], ["O", 0.6776, 0.151, 0.8843], ["O", 0.4083, 0.8856, 0.4703], ["O", 0.9325, 0.875, 0.4817], ["Y", 0.8319, 0.0666, 0.7348], ["Y", 0.0122, 0.4112, 0.7098], ["O", 0.5727, 0.5797, 0.4836], ["O", 0.5634, 0.9155, 0.7868], ["Y", 0.4957, 0.4739, 0.9323], ["Y", 0.7042, 0.794, 0.8087], ["Y", 0.5179, 0.2579, 0.7617], ["O", 0.0803, 0.6786, 0.789], ["O", 0.2026, 0.4002, 0.5646], ["Y", 0.3427, 0.9026, 0.921], ["O", 0.85, 0.153, 0.8239], ["O", 0.0941, 0.0407, 0.496], ["O", 0.9893, 0.2701, 0.5707], ["Y", 0.005, 0.4554, 0.5714], ["O", 0.3434, 0.8557, 0.9886], ["O", 0.3635, 0.627, 0.7294], ["O", 0.3126, 0.4103, 0.7879], ["Y", 0.5236, 0.7343, 0.5193], ["Y", 0.6797, 0.0605, 0.8203], ["Y", 0.8867, 0.3197, 0.799], ["O", 0.1802, 0.1483, 0.7944], ["Y", 0.297, 0.1933, 0.6712], ["Y", 0.9542, 0.0049, 0.5442], ["O", 0.5297, 0.8385, 0.9432]]}, "definitions": "The barrier for holes is the channel's valence edge less the insulator's, and that for electrons is the insulator's conduction edge less the channel's. By our own rule, the glass's valence edge passes over one filled level for every 20 anions, which in oxides usually puts it 0.2 to 0.7 eV under the highest, and with nitrogen can put it further. Its conduction edge passes over up to as many empty levels that are spread over fewer than ten atoms.", "run_times": ["r²SCAN and HSE06 on the channel's crystal in our DFT code (8 atoms): 279 s on 16 vCPUs (AMD EPYC).", "melt, quench and vibrations of the glass with PET-MAD, 6 runs (100 atoms): 794 to 1,457 s each on 4 vCPUs (AMD EPYC, Intel Xeon).", "r²SCAN relaxation of the glass in our DFT code, 6 runs (100 atoms): 71 to 793 s each on 16 vCPUs (AMD EPYC, Intel Xeon).", "levels of the glass in our DFT code, once with HSE06 and twice with dielectric-dependent PBE0, 6 runs (100 atoms): 268 to 374 s each on 16 vCPUs (AMD EPYC, Intel Xeon).", "melt and quench of the insulator on the channel with PET-MAD, 10 runs (235 atoms): 1,057 to 1,634 s each on 16 vCPUs (AMD EPYC).", "r²SCAN relaxation of the stack in our DFT code, 10 runs (235 atoms): 208 to 559 s each on 16 vCPUs (AMD EPYC, Intel Xeon)."]}